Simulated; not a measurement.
{"formula": "BaScBS4", "space_group": "P2_1/m", "property": "elastic stiffness", "method": {"name": "r²SCAN, from the stresses under strains of about 1% with the atoms relaxed, at 0 K", "program": "dft", "known_error": "In our tests of r²SCAN on semiconductors and insulators without moments, the bulk modulus was typically 6% from the measured one (167 crystals), and the shear modulus 4%, mostly too high (57)."}, "notes": ["The constants are the independent ones, in Voigt's notation, with x along a and y in the plane of a and b.", "The remaining notes are on the crystal's structure and ground state.", "The gap in r²SCAN is typically 20 to 30% too narrow, by our tests."], "structure": {"cell": {"a": 5.956, "b": 6.379, "c": 8.199, "beta": 108.58}, "sites": [["Ba", "2e", 0.231, 0.25, 0.4304], ["Sc", "2e", 0.2708, 0.25, 0.9481], ["B", "2e", 0.7139, 0.25, 0.8279], ["S", "2e", 0.8978, 0.25, 0.6677], ["S", "2e", 0.9214, 0.25, 0.0593], ["S", "4f", 0.4953, 0.5096, 0.2091]], "relaxed_in": "r²SCAN", "starting_structure": "a calculated one from the Alexandria database"}, "values": {"bulk_modulus_GPa": null, "shear_modulus_GPa": null, "young_modulus_GPa": null, "poisson_ratio": null, "elastically_stable": false, "elastic_constants_GPa": {"C11": 105, "C12": 27.5, "C13": 29.8, "C22": 90.6, "C23": 24.7, "C33": 121, "C44": 27.5, "C55": 26.8, "C66": -20.9, "C15": -22.4, "C25": 0.6, "C35": 0.7, "C46": -2.1}, "density_g_per_cm3": 3.61}, "ground_state": {"method": "r²SCAN", "program": "dft", "energy_above_hull_meV_per_atom": 73, "magnetic_order": "none"}, "notes_on_the_results": {"notes": ["The crystal is mechanically unstable, and has no moduli: the strain ε₆ lowers its energy."]}, "run_times": {"this_property": ["r²SCAN relaxation in a fixed cell for the elastic constants, 9 runs (14 atoms, 72 k-points): from 12 s (3 steps) to 23 s (6 steps) on 16 vCPUs (Intel Xeon), summing to 2.4 min."]}}